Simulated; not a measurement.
{"material": "amorphous Si₅₀K₃₀B₁₃Na₇ oxide", "nominal_atomic_percent": {"B": 5.46, "K": 12.61, "Na": 2.94, "O": 57.98, "Si": 21.01}, "how_its_cells_were_made": "The learned potential PET-MAD-S 1.6 cooled 6 melts of about 100 atoms (starting temperature 3600 to 4400 K) at 99 to 120 K/ps, with its pressure corrected to DFT's, to 45% of their starting temperature, and then to 300 K in a few ps. VASP, in r²SCAN+rVV10 without spin, then relaxed each glass's atoms and volume at 0 K. Springs kept the hot anions from pairing. So fast a quench leaves more disorder than a real glass has, and the composition may really crystallise or unmix.", "caution": "Some of these results are doubtful; see the notes after them.", "cell": "Number 5 of 6. One cell's values scatter about the glass's.", "atoms_in_the_cell": {"B": 6, "K": 13, "Na": 3, "O": 59, "Si": 21}, "structure": {"method": "A learned potential's quench, last relaxed in r²SCAN+rVV10 by our DFT code.", "cubic_cell_side_angstrom": 11.645, "positions_angstrom": {"B": [[10.47, 5.8, 7.98], [4.26, 11.56, 6.71], [5.04, 3.07, 2.04], [9.41, 6.18, 4.21], [9.76, 7.63, 6.27], [0.46, 11.6, 10.57]], "K": [[4.48, 8.45, 5.47], [8.95, 2.94, 2.02], [1.89, 4.18, 9.45], [11.16, 6.26, 0.88], [3.18, 2.06, 4.82], [7.5, 5.04, 6.68], [2.81, 4.99, 3.16], [3.37, 11.59, 9.88], [0.82, 8.08, 9.23], [7.2, 5.49, 0.09], [1.21, 1.69, 1.47], [6.05, 11.35, 3.15], [8.23, 7.62, 9.2]], "Na": [[7.25, 7.74, 2.89], [6.14, 5.02, 3.87], [9.96, 10.65, 7.24]], "O": [[10.02, 5.31, 9.17], [1.64, 9.65, 6.8], [9.26, 10.21, 4.69], [10.41, 3.28, 4.79], [11.57, 2.39, 7.08], [11.14, 3.0, 9.42], [9.6, 6.55, 7.27], [4.92, 6.78, 3.37], [9.84, 0.95, 8.61], [3.55, 8.34, 10.88], [8.55, 8.41, 6.41], [8.11, 5.97, 4.2], [0.82, 1.08, 9.86], [1.0, 9.17, 0.99], [4.57, 4.09, 8.2], [8.97, 2.78, 6.94], [3.76, 6.43, 1.02], [0.34, 0.07, 7.72], [11.1, 11.59, 3.41], [1.73, 6.32, 10.89], [2.97, 0.25, 7.28], [11.38, 11.64, 0.11], [7.22, 1.2, 8.17], [6.75, 9.22, 4.5], [3.89, 2.56, 2.2], [4.5, 11.53, 5.44], [8.56, 7.6, 0.92], [4.61, 4.33, 5.42], [0.54, 3.67, 2.76], [7.25, 10.4, 9.09], [4.73, 6.32, 7.41], [5.27, 8.58, 1.41], [5.49, 10.76, 11.21], [1.89, 10.87, 2.78], [8.1, 10.05, 11.52], [9.82, 4.21, 11.55], [0.81, 10.32, 10.33], [10.29, 5.43, 3.36], [6.7, 5.61, 9.16], [2.48, 4.99, 6.9], [1.34, 0.07, 5.21], [1.51, 7.25, 5.93], [10.41, 8.87, 10.93], [5.16, 11.27, 7.76], [3.47, 10.27, 0.77], [0.73, 4.95, 5.01], [0.56, 9.31, 4.45], [8.53, 3.11, 9.51], [8.48, 0.79, 3.31], [10.11, 7.09, 5.0], [10.01, 0.8, 5.58], [10.21, 9.79, 1.44], [4.2, 5.85, 10.13], [6.03, 8.56, 10.63], [0.15, 5.63, 7.61], [7.56, 10.78, 6.55], [6.16, 3.63, 1.96], [2.95, 8.41, 2.6], [10.93, 8.51, 6.73]], "Si": [[4.27, 7.52, 2.16], [6.77, 11.32, 7.84], [4.71, 9.28, 11.64], [4.12, 4.88, 6.8], [11.33, 4.31, 3.91], [1.55, 11.29, 6.78], [8.6, 2.0, 8.34], [1.15, 5.71, 6.33], [0.76, 10.85, 3.95], [11.42, 1.54, 8.56], [9.91, 3.89, 10.03], [10.29, 2.31, 6.06], [9.19, 8.96, 0.48], [0.67, 8.64, 5.92], [3.23, 6.74, 11.12], [5.17, 5.54, 8.87], [9.6, 0.07, 4.13], [6.79, 9.98, 10.59], [7.95, 9.58, 5.44], [2.33, 9.67, 1.75], [11.4, 9.92, 0.21]]}}, "density": {"method": "The volume that VASP's r²SCAN+rVV10 gave after the learned potential's quench.", "known_error": "It was 4% from the measured density (root mean square) in 45 oxide glasses and dense films.", "g_per_cm3": 2.29}, "thermal_conductivity": {"method": "Calculated by the harmonic theory of Allen and Feldman, in r²SCAN+rVV10 without spin, by our plane-wave PAW DFT code. That relaxed the cell's atoms again at its volume, to 0.003 eV/Å, and found its force constants by perturbation theory, at 500 eV and Γ. They were interpolated to 4×4×4 wavevectors, with the long-ranged forces of the Born charges. A mode's diffusivity sums its couplings to the others by the heat flux, and we gave that sum's delta function a Gaussian's standard deviation of 1.3 meV, which is four spacings of the lower half of the modes. The modes have Bose–Einstein statistics, and the structure is frozen at every temperature. Anharmonicity, the long free paths of sound waves, any electrons' heat and a film's interfaces are left out.", "known_error": "It usually reads low, and it failed its check on films. For about 55 bulk oxide glasses at room temperature, it gave a median 0.8 of the measured value, and 0.65 to 1.1 for eight in ten. About a quarter of those were measured as diffusivities, which we multiplied by our own heat capacities. For 19 oxide and nitride films the median was 0.8 too, but that range was 0.5 to 1.6, and it predicted the changes between one laboratory's films no better than assuming none. In–Zn and In–Ga–Zn oxides read 0.45 to 0.75, and no oxide of Hf or Zr could be checked. Other temperatures are nearly unchecked, and the cold values can be much lower still, as Si₃N₄'s was at 100 K.", "at_300_k_w_per_m_k": 0.568, "along_x_y_and_z_at_300_k_w_per_m_k": [0.646, 0.555, 0.502], "by_temperature_w_per_m_k": {"100 K": 0.341, "150 K": 0.43, "200 K": 0.49, "250 K": 0.534, "300 K": 0.568, "400 K": 0.615, "500 K": 0.646, "600 K": 0.666}}, "dielectric_response": {"method": "Perturbation theory in r²SCAN+rVV10 by our DFT code, on a shifted 2×2×2 mesh, with the ions' part from the harmonic modes at Γ. One soft mode can dominate that part in a cell.", "known_error": "These weren't themselves checked against measurements. In 356 oxide cells both constants were a median 2% above those of a method in VASP, whose static constant erred by about 25% against measured oxides. That one was 1.6 to 1.8 times too high for five of nine films with much La or Zr, and only 0.4 to 0.6 of the four highest measured constants, those of Nb₂O₅, SrTa₂O₆, LaLuO₃ and a bismuth borate.", "electronic_dielectric_constant": 2.19, "static_dielectric_constant": 5.87, "mean_born_charges_e": {"B": 1.91, "K": 1.17, "Na": 1.05, "O": -1.56, "Si": 2.97}}, "notes_on_the_results": {"caution": ["In this cell, as last relaxed in r²SCAN+rVV10 by our DFT code, boron has only two neighbours within 2 Å at 1 of 6 sites. The learned potential's fast quench often leaves such atoms, which a real glass needn't have. In r²SCAN+rVV10, cells with them typically have a harmonic mode at 1,800 to 2,100 cm⁻¹, which cells without them lack."]}, "run_times": ["r²SCAN+rVV10 relaxation, perturbation theory with a field and Allen–Feldman sums in our DFT code (102 atoms): 540 s on 16 vCPUs (AMD EPYC)."]}